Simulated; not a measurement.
{"series": "Selective deposition: Ru(dmbd)(CO)₃ [tricarbonyl(2,3-dimethylbutadiene)ruthenium], after each inhibitor, on two surfaces. The first is bare Ru(0001), and the second is amorphous SiO₂ with 4.1 OH per nm²", "what_changes": "the inhibitor", "about": "These values are gathered from the members' own records, and the series may have further members that aren't given here. A pair of members is compared in the methods that have both. The methods disagree on it if two put it in opposite orders, each by more than any stated margin, and it's otherwise too close to tell if one is within that margin. Signs are counted likewise. A percentage is null where the mean size is within the margin. Agreement between methods doesn't show that they're right.", "quantities": [{"quantity": "the inhibitor's binding energy on the first clean surface less that on the second, in eV, which is negative where the first binds it more strongly", "methods_and_checks": ["Plane-wave PAW DFT, on periodic slabs. Learned potentials quenched any glass and proposed the poses and paths, and r²SCAN+rVV10 refined the lowest, so it gives the structures, bond lengths and charges. The other functionals' energies are single points on those structures, with hybrids only where the slab has a gap. A lower pose or path may exist, and only a few sorts of first reaction were searched. This method's transition states missed our check against measurements: r²SCAN+rVV10 put 18 of 19, mostly of small molecules on silicon and metals, lower against the gas than experiments do, and was off by 0.38 eV on average (76% of their mean size, or 3.7 decades in a rate at 250 °C), and rev-vdW-DF2 by 0.30 eV (59%). A second check judged r²SCAN+rVV10's mean errors by pass marks that we fixed beforehand. Its measurements are mostly of small molecules, and its desorptions mostly of weakly bound ones, near 200 K. The 55 free-energy barriers to desorption from metals were 22% off, mostly too high, which passes, but is no better than guessing one value for all (rev-vdW-DF2 was 30% off, mostly too low, and misses). Without Au and Ag r²SCAN+rVV10's error is 32%, which would miss. The 31 on bare oxides and graphite were 18% off, which passes (rev-vdW-DF2 was 29% off, and misses). The 20 prefactors of desorption were 1.5 decades off, mostly too high, which only just passes, but is no better than guessing one value for all. The 16 free-energy barriers to a first reaction on metals were 26% off, mostly too low, which misses (rev-vdW-DF2 was 26% off, mostly too low, and misses). The 14 free-energy barriers to a layer's decomposition on metals were 51% off, mostly too high, which misses, and is no better than guessing one value for all (rev-vdW-DF2 was 50% off, and misses). The worst was four times too high, in a perfect layer that left its fragments no free site, and 3 more layers gave no value. The 10 chances that a precursor reacts at a collision were 4.2 decades off, too high in 8, which misses, and is no better than guessing one value for all (rev-vdW-DF2 was 4.0 decades off, too high in 8, and misses). About half of those references are our estimates from the dose that saturates a face, whereas the calculation is for its best site. The 12 chances that H₂ or CH₄ reacts at a collision with a metal were 1.6 decades off, too high in 12, which passes (rev-vdW-DF2 was 1.0 decades off, too high in 10, and passes). The 43 full layers' densities were 27% off, which misses. On metals the outcome was right for 42 of 43 molecules that react on heating, and 18 of 27 that leave whole, which misses. Another 5 of its slowest cases hadn't ended. No rate was checked for a precursor of Mo, Ru or Hf, on a native oxide, or for any precursor on a layer. These are calculated steps on ideal slabs, and no forecast of whether or where a film grows, even where the methods agree. A rule that we built on such steps called 22 of 50 published cases of selective deposition rightly (44%), where always saying “no selectivity” gets 25."], "members": [{"member": "AcOH [acetic acid]", "r²SCAN+rVV10": -0.01, "rev-vdW-DF2": 0.13, "optB88-vdW": 0.24}, {"member": "BuPO₃H₂ [butylphosphonic acid]", "r²SCAN+rVV10": -0.16, "rev-vdW-DF2": 0.06, "optB88-vdW": 0.16}, {"member": "Si(nPr)(OMe)₃ [trimethoxy(propyl)silane]", "r²SCAN+rVV10": -0.44, "rev-vdW-DF2": -0.07, "optB88-vdW": 0.13}, {"member": "SiMe₂(NMe₂)₂ [bis(dimethylamino)dimethylsilane]", "r²SCAN+rVV10": -0.78, "rev-vdW-DF2": -0.4, "optB88-vdW": -0.21}, {"member": "SiMe₃(NMe₂) [(dimethylamino)trimethylsilane]", "r²SCAN+rVV10": -0.37, "rev-vdW-DF2": -0.04, "optB88-vdW": 0.14}], "agreement": {"margin": 0.05, "all methods": {"on_each_member's_sign": {"agree": 1, "disagree": 3, "too_close_to_tell": 1}, "on_each_pair's_order": {"agree": 7, "disagree": 0, "too_close_to_tell": 3}}, "rev-vdW-DF2 against r²SCAN+rVV10": {"on_each_member's_sign": {"agree": 2, "disagree": 1, "too_close_to_tell": 2}, "on_each_pair's_order": {"agree": 9, "disagree": 0, "too_close_to_tell": 1}, "mean_difference": 0.288, "mean_absolute_difference_as_percent_of_the_mean_size": 81.8, "mean_absolute_difference_in_changes_between_members_as_percent_of_their_mean_size": 34.6}, "optB88-vdW against r²SCAN+rVV10": {"on_each_member's_sign": {"agree": 1, "disagree": 3, "too_close_to_tell": 1}, "on_each_pair's_order": {"agree": 7, "disagree": 0, "too_close_to_tell": 3}, "mean_difference": 0.444, "mean_absolute_difference_as_percent_of_the_mean_size": 126.1, "mean_absolute_difference_in_changes_between_members_as_percent_of_their_mean_size": 48.9}}}]}